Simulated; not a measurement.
{"formula": "Zr2TaMo", "space_group": "P4mm", "property": "plasma frequency and Fermi velocity", "method": {"name": "r²SCAN", "program": "The DFT code and BoltzTraP2 26.3.1", "known_error": "In our tests on 28 metals, its plasma frequencies missed the measured ones by 13% in the median and were mostly too high, most of all in the magnets Fe and FeSn, at 1.7 and 2.6 times the measured."}, "notes": ["BoltzTraP2 interpolated the bands from 243 irreducible k-points. The sums over the Fermi surface are at 300 K, without spin–orbit coupling. The plasma frequency is Drude's, unscreened. All electrons are taken to have one mean free path λ, which isn't calculated. Correlations that make electrons heavier are left out."], "structure": {"cell": {"a": 3.297, "c": 7.27}, "sites": [["Zr", "1a", 0, 0, 0], ["Zr", "1b", 0.5, 0.5, 0.2973], ["Ta", "1a", 0, 0, 0.5659], ["Mo", "1b", 0.5, 0.5, 0.7623]], "relaxed_in": "r²SCAN", "starting_structure": "a calculated one from the Alexandria database"}, "values": {"plasma_frequency_eV": 5.04, "rms_fermi_velocity_1e5_m_per_s": 3.98, "resistivity_times_mean_free_path_1e-16_ohm_m2": 8.29, "lowest_plasma_frequency_eV": 4.0, "highest_plasma_frequency_eV": 5.49, "resistivity_times_mean_free_path_along_best_axis_1e-16_ohm_m2": 6.82, "resistivity_times_mean_free_path_along_worst_axis_1e-16_ohm_m2": 14.6}, "ground_state": {"method": "r²SCAN", "program": "dft", "energy_above_hull_meV_per_atom": 108, "magnetic_order": "none"}, "notes_on_the_results": {"notes": ["The plasma frequency is 5.49 eV in the ab plane and 4.00 along c, with a root mean square of 5.04. On their own k-mesh, these sums have 1.21 states per eV and atom at the Fermi level.", "The resistivity times λ is 6.82 × 10⁻¹⁶ Ω m² in the ab plane and 14.6 along c, with a harmonic mean of 8.29."]}, "run_times": {"this_property": ["r²SCAN single point with band energies, 3 runs (4 atoms, 576 k-points): from 11 s (bands at 105 k-points) to 19 s (bands at 320 k-points) on 4 vCPUs (AMD EPYC), summing to 47 s.", "BoltzTraP2, band interpolation and Boltzmann transport, 2 runs (4 atoms, 6 bands): 5 s (105 irreducible k-points) and 5 s (243 irreducible k-points) on 4 vCPUs (AMD EPYC).", "Together these used 3.8 vCPU-minutes."]}}